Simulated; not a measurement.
{"property": "binding energies and charge levels of a defect pair", "host": "crystalline InGaZnO₄, with Ga and Zn ordered in rows", "formula": "InGaZnO4", "space_group": "P2/m", "defect": "Ga on a site of Zn next to Ga on a site of Zn", "symbol": "Ga_Zn–Ga_Zn", "method": "The defects' values and the gaps are calculated by DFT, and not measured. The main ones are the hybrid HSE06's, with PBE0's and r²SCAN's beside them where those were obtained. The program is the DFT code, a plane-wave PAW code, at 420 eV, with one mean-value k-point in each supercell. In every functional the cell is held at r²SCAN's lattice, and the host's sites and the distances between them are r²SCAN's. At each charge r²SCAN relaxed many starts in the small cell (sites, bonds made or broken, spins and random moves), and the best of those in the main cell. HSE06 then relaxed the best few at the charges that might be stable, with further starts where a carrier might settle on one atom. PBE0, whose gap is wider, relaxed HSE06's lowest states again. Charged cells have Kumagai and Oba's correction (Phys. Rev. B 89, 195205), by our own code, with the static permittivity. Band edges are the perfect crystal's in the same functional, a hybrid's from a coarse mesh plus r²SCAN's change to a fine one, and they aren't shifted to the measured gap. As a check of the size, r²SCAN's lowest structures were relaxed again in the large cell. There is no spin–orbit coupling, dispersion term or vibrational energy. Each run's spin is collinear and fixed. Open shells with no net spin were tried only on dangling bonds in a covalent crystal, or where some moments had turned over by themselves. Holes on separate anions were mostly tried only with parallel spins, so their net spin is undecided.", "known_error": "Against 60 measured levels of pairs, most of them in Si and none a deep one in an oxide, this method's HSE06 missed by 0.09 eV on average and by at most 0.42, so close levels or spins may be in the wrong order, and 14 of the 60 came out metastable or at or beyond a band's edge. Against 18 measured binding energies HSE06 missed by 0.21 eV on average and by at most 0.74, nearly always binding too strongly. Other functionals' values weren't checked against measurements. Levels in wide-gap oxides and nitrides are probably less sure, since they move with the share of exact exchange. The large cell moved about 95% of r²SCAN's levels and bindings by 0.09 eV or less, though it tends to move a layered host's further. Searching 61 defects again, with three times the random moves, found a lower state in HSE06 for 5 of them, by 0.2 to 0.5 eV, and at 7 of 183 stable charges.", "definitions": "The two parts are nearest neighbours of their kinds of site, and an interstitial lies beside its partner or on an atom beside it. A binding energy is the separate parts' energy less the pair's, so it's positive where they attract. At a fixed charge the parts share it in the cheapest way that their counted states allow, which may leave a hole (h⁺) or an electron (e⁻) to the crystal. At a given Fermi level each has its own stable charge, and electrons come and go at that level. A neutral defect is the lowest of its neutral state and its charged ones with their carriers given to the crystal, at the band's edge or self-trapped. Each charge has the lowest sites, shape and spin that were found for it, so a level may join states on unlike sites. Levels are thermodynamic. Stable charges, structures and unlabelled values are HSE06's. A level at or just beyond an edge is of a localised state, and may lie inside the real gap, above all where HSE06's is too narrow. Another functional's values are for the same charges, from its own valence band, and may lie outside its own gap. They're left out where no such state was obtained in it, or its lowest isn't counted. A state isn't counted if a carrier has over 30% of its weight spread on the far half of the atoms, so shallow, hydrogen-like levels are missing, and such a donor or acceptor shows as charged across the gap. Nor is one in which the host breaks down at an extreme charge, by joining its anions with more holes than the parts bring or by further atoms leaving their sites, though most that have a milder charge's shape do count, as do most pairs with v_O at +2. Such states weren't searched in full. A state's energy is its cell's less the perfect cell's, with its electrons exchanged at the valence band's top and no reservoir for its atoms. Its nearest atoms are in Å from its middle. An atom's moment is the spin in its share of the cell, which can be a neighbour's dangling bond's. A small v is a vacancy.", "notes_with_values_in_HSE06_unless_they_name_another_method": [], "band_gap_eV": {"HSE06": 2.98, "PBE0": 3.68, "r2SCAN": 1.78}, "binding_energies": {"at_fixed_charge": [{"reaction": "Ga_Zn(+1) + Ga_Zn(+1) → Ga_Zn–Ga_Zn(+2)", "binding_eV": {"HSE06": -0.41, "PBE0": -0.41, "r2SCAN": -0.4, "r2SCAN_in_the_large_cell": -0.4}}], "by_fermi_level_in_HSE06": [{"fermi_level": "the valence band's top", "reaction": "Ga_Zn(+1) + Ga_Zn(+1) → Ga_Zn–Ga_Zn(+2)", "binding_eV": {"HSE06": -0.41}}, {"fermi_level": "mid-gap", "reaction": "Ga_Zn(+1) + Ga_Zn(+1) → Ga_Zn–Ga_Zn(+2)", "binding_eV": {"HSE06": -0.41}}, {"fermi_level": "the conduction band's bottom", "reaction": "Ga_Zn(+1) + Ga_Zn(+1) → Ga_Zn–Ga_Zn(+2)", "binding_eV": {"HSE06": -0.41}}], "between_neutral_defects_in_HSE06": {"binding_eV": {"HSE06": -0.41}, "with_their_carriers_in_the_crystal": ["Ga_Zn–Ga_Zn(+2)", "Ga_Zn(+1)"]}, "further_apart_in_r2SCAN": {"charge": 2, "about": "Some pairings beyond nearest neighbours, on the nearest pair's kinds of site, each relaxed once at its spin, with no search. A negative energy means that it's bound more strongly.", "pairings": [{"sites_apart_Å": 4.61, "energy_above_the_nearest_pair_eV": {"r2SCAN": -0.08}}, {"sites_apart_Å": 4.68, "energy_above_the_nearest_pair_eV": {"r2SCAN": -0.01}}]}}, "stable_charges_in_HSE06": [2], "charge_transition_levels": [], "parts_alone": {"Ga_Zn": {"stable_charges_in_HSE06": [1], "charge_transition_levels": []}}, "states": [{"method": "HSE06", "charge": 2, "stable_for_fermi_levels_eV": [0.0, 2.98], "net_spin_μB": 0, "structure": "One Ga lies on a 5-fold site of Zn, with 5 O at 1.85 to 2.25 Å. One Ga lies on a 5-fold site of Zn, with 5 O at 1.85 to 2.25 Å. Those two atoms are 3.30 Å apart.", "energy_eV": {"HSE06": -935.441}, "of_which_Kumagai_Oba_correction_eV": 0.616, "nearest_atoms": ["Ga 0.82 -1.43 0.00", "Ga -0.82 1.43 0.00", "O -0.76 3.26 0.29", "O 2.44 -2.29 0.30", "O -2.44 0.49 0.25", "O -0.79 -2.37 0.26", "O 0.79 0.46 0.21", "O 0.79 -1.44 -1.90", "O -0.85 1.42 -1.90", "O 0.90 -1.35 2.25", "O -0.72 1.45 2.25"], "next_state_found": {"method": "HSE06", "higher_by_eV": {"HSE06": 0.04}, "net_spin_μB": 0, "structure": "One Ga lies on a 5-fold site of Zn, with 4 O at 1.85 to 1.91 Å. One Ga lies on a 5-fold site of Zn, with 4 O at 1.85 to 1.91 Å. Those two atoms are 3.38 Å apart."}}], "search": {"charges_tried": [0, 1, 2], "r2SCAN_relaxations_in_the_small_cell": 159, "r2SCAN_relaxations_in_the_main_cell": 5, "HSE06_relaxations": 2}, "host_crystal": {"lattice": "relaxed in r²SCAN", "primitive_cell_Å": ["6.6339 0.0247 0.0277", "-1.6478 2.8541 0.0000", "1.6985 0.9806 8.6079"], "atoms_Å": ["Ga 1.6543 2.8578 0.0470", "In 1.6927 2.8800 5.5759", "Ga 0.0327 1.9216 2.4968", "O 1.6350 2.8467 2.2002", "O 0.0520 1.9327 0.3436", "O 6.6606 1.9428 4.4664", "O 5.0066 0.9878 6.7130", "Zn 1.6929 0.9774 8.5639", "In 5.0097 2.8923 5.5897", "Zn 3.3403 1.9285 2.5878", "O 5.0529 2.9173 2.3209", "O 3.2680 1.8868 0.2505", "O 3.3670 1.9440 4.5695", "O 1.6662 0.9620 6.5822"], "static_permittivity_in_r2SCAN_xx_yy_zz": [9.2, 9.1, 17.2], "supercells": {"small": {"atoms": 84, "nearest_image_Å": 9.9}, "main": {"atoms": 168, "nearest_image_Å": 13.2, "matrix": [[-2, -3, 1], [0, 3, -1], [-1, -3, -1]], "k_point": [0.147, 0.187, -0.292]}, "large": {"atoms": 336, "nearest_image_Å": 17.3}}}, "run_times": ["search of many r²SCAN relaxations, four at a time, in the small cell, 5 runs (84 atoms): 394 to 1,266 s each on 16 vCPUs (AMD EPYC).", "r²SCAN relaxation, in the main cell, 8 runs: 66 to 161 s each on 8 vCPUs (AMD EPYC).", "HSE06 band edges, in the primitive cell (14 atoms): 20 s on 32 vCPUs (AMD EPYC).", "r²SCAN band edges, in the primitive cell, 2 runs (14 atoms): 8 to 75 s each on 32 vCPUs (AMD EPYC).", "HSE06 relaxation, in the main cell, 3 runs: 7 s each on one H100.", "r²SCAN relaxation, in the large cell: 64 s on 32 vCPUs (AMD EPYC).", "r²SCAN relaxation, in the large cell: 7 s on one H100.", "PBE0 relaxation, in the main cell, 2 runs: 6 to 7 s each on one H100.", "PBE0 band edges, in the primitive cell (14 atoms): 19 s on 32 vCPUs (AMD EPYC)."]}